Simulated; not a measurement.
{"formula": "RuAsP", "space_group": "Pmn2_1", "property": "band gap", "method": {"name": "HSE06, without phonons or spin–orbit coupling, but for the values that name the coupling", "program": "dft"}, "notes": ["HSE06's band edges were sought on its k-mesh, at points where the ground state's bands lie at or near their edges, and where its own levels pointed to a narrower gap. So a place that symmetry doesn't fix is usually taken from those bands, and is only rough.", "Coordinates of k are in the reciprocal axes of the conventional cell."], "structure": {"cell": {"a": 2.947, "b": 5.284, "c": 6.049}, "sites": [["Ru", "2a", 0, 0.2332, 0], ["As", "2a", 0, 0.4119, 0.3769], ["P", "2a", 0, 0.0772, 0.6367]], "relaxed_in": "r²SCAN", "starting_structure": "a calculated one from the Open Quantum Materials Database"}, "values": {"band_gap_eV": 1.01, "gap_type": "indirect", "valence_top_at": "near k = (0.15, 0.5, 0.47)", "conduction_bottom_at": "near k = (0.22, 0, 0)", "least_direct_gap_eV": 1.68, "least_direct_gap_at": "near k = (0.25, 0, 0.27)", "band_gap_with_spin_orbit_eV": 0.99}, "measured": ["Measured on RuPAs (phase not stated): band gap 0.8 eV.", "Measured on RuPAs (phase not stated): optical gap 0.8 eV (298 K, approximate, sintered powder, diffuse reflectance)."], "ground_state": {"method": "r²SCAN", "program": "dft", "energy_above_hull_meV_per_atom": 6, "band_gap_eV": 0.6, "magnetic_order": "none"}, "notes_on_the_results": {"notes": ["The gap with spin–orbit coupling is HSE06's, less the 0.02 eV that the coupling takes from the gap in r²SCAN on this structure."], "on_the_method": {"known_error": "In our tests on 13 compounds of Ru, Rh or Os without moments, to which it gave under 2.3 eV, HSE06's gap was always wider than the measured one, by 0.35 eV on average."}}, "run_times": {"this_property": ["HSE06 single point with band energies (6 atoms, 225 k-points, bands at 11 k-points): 34 s on 16 vCPUs (AMD EPYC).", "r²SCAN+SOC single point with band energies (6 atoms, 168 k-points, with a search for the band edges over many further k-points): 17 s on 16 vCPUs (AMD EPYC).", "Together these used 14 vCPU-minutes.", "Of these, the runs added for a study of the band edges with spin–orbit coupling (methods run: r²SCAN+SOC) used 4.5 vCPU-minutes.", "A calculation may also rest on runs that weren't added for it."]}}